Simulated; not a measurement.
{"formula": "La4SiPSe2", "space_group": "P2/m", "property": "plasma frequency and Fermi velocity", "method": {"name": "r²SCAN+rVV10", "program": "The DFT code and BoltzTraP2 26.3.1", "known_error": "In our tests on 28 metals, its plasma frequencies missed the measured ones by 13% in the median and were mostly too high, most of all in the magnets Fe and FeSn, at 1.7 and 2.6 times the measured."}, "notes": ["BoltzTraP2 interpolated the bands from 1776 irreducible k-points. The sums over the Fermi surface are at 300 K, without spin–orbit coupling. The plasma frequency is Drude's, unscreened. All electrons are taken to have one mean free path λ, which isn't calculated. Correlations that make electrons heavier are left out."], "structure": {"cell": {"a": 7.485, "b": 4.323, "c": 7.532, "beta": 109.4}, "sites": [["La", "2m", 0.2551, 0, 0.7647], ["La", "2n", 0.2471, 0.5, 0.2384], ["Si", "1a", 0, 0, 0], ["P", "1e", 0.5, 0.5, 0], ["Se", "1f", 0, 0.5, 0.5], ["Se", "1g", 0.5, 0, 0.5]], "relaxed_in": "r²SCAN+rVV10", "starting_structure": "a calculated one from the Alexandria database"}, "values": {"plasma_frequency_eV": 3.23, "rms_fermi_velocity_1e5_m_per_s": 6.43, "resistivity_times_mean_free_path_1e-16_ohm_m2": 30.3, "lowest_plasma_frequency_eV": 3.16, "highest_plasma_frequency_eV": 3.27, "resistivity_times_mean_free_path_along_best_axis_1e-16_ohm_m2": 29.4, "resistivity_times_mean_free_path_along_worst_axis_1e-16_ohm_m2": 31.5}, "ground_state": {"method": "r²SCAN+rVV10", "program": "dft", "energy_above_hull_meV_per_atom": 11, "magnetic_order": "none"}, "notes_on_the_results": {"notes": ["The plasma frequency is 3.27 eV at 6° from a, 3.26 along b and 3.16 at 6° from the normal to the ab plane, with a root mean square of 3.23. On their own k-mesh, these sums have 0.28 states per eV and atom at the Fermi level.", "The resistivity times λ is 29.4 × 10⁻¹⁶ Ω m² along b, 30.0 at 8° from the normal to the bc plane and 31.5 at 8° from c, with a harmonic mean of 30.3."]}, "run_times": {"this_property": ["r²SCAN+rVV10 single point with band energies, 7 runs (8 atoms, 224 k-points): from 13 s (bands at 100 k-points) to 47 s (bands at 1,776 k-points) on 16 vCPUs (AMD EPYC), summing to 2.5 min.", "BoltzTraP2, band interpolation and Boltzmann transport, 4 runs (8 atoms): from 3 s (2 bands, 100 irreducible k-points) to 10 s (2 bands, 1,776 irreducible k-points) on 4 vCPUs (AMD EPYC), summing to 19 s.", "Together these used 41 vCPU-minutes."]}}